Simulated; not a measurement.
{"formula": "C8H12FeN2O4S", "space_group": "Pmc2_1", "property": "magnetic ground state among collinear orders", "method": {"name": "r²SCAN+rVV10", "program": "dft", "known_error": "On insulators without a U in our tests, it told rightly whether a magnet has a net moment or is an antiferromagnet in 124 of 135, missed measured ordered moments by 0.4 μB on average, and gave an order to 9 of 22 that really have none. Its competing phases and elements may have used one too. Put on one zero, their energies agreed within 0.13 meV per atom in nine of ten, but about one magnetic run in fifty ended in another state."}, "notes": ["The moments are spins alone, and a site's is that within a sphere whose radius is about 0.4 of its atom's shortest bond.", "A label such as O1 counts that element's sites, in the structure's order.", "Without a U, the gap in r²SCAN+rVV10 of a compound with moments on an open d shell can be several times too narrow."], "caution": "Some of these results are doubtful; see the notes after them.", "structure": {"cell": {"a": 10.848, "b": 4.837, "c": 9.603}, "sites": [["N", "4c", 0.3438, 0.0664, 0], ["H", "2a", 0, 0.1346, 0.3644], ["H", "2a", 0, 0.6078, 0.2161], ["H", "4c", 0.1977, 0.4216, 0.1311], ["H", "4c", 0.2158, 0.2166, 0.422], ["H", "4c", 0.2382, 0.0793, 0.8206], ["H", "4c", 0.3376, -0.025, 0.6037], ["H", "4c", 0.364, 0.2717, -0.0058], ["Fe", "2b", 0.5, 0.1516, 0.4154], ["C", "2a", 0, 0.0313, 0.9408], ["C", "2a", 0, 0.4457, 0.1379], ["C", "4c", 0.1122, 0.1329, 0.989], ["C", "4c", 0.1118, 0.3421, 0.089], ["C", "4c", 0.2276, 0.0076, 0.9281], ["O", "2b", 0.5, 0.1064, 0.7474], ["O", "2b", 0.5, 0.4506, 0.5696], ["O", "4c", 0.3897, 0.4596, 0.286], ["S", "2b", 0.5, 0.4102, 0.7236]], "relaxed_in": "r²SCAN+rVV10", "starting_structure": "a measured one from the Crystallography Open Database"}, "values": {"magnetic_order": "antiferromagnetic", "kind_of_order_is_decided_in_this_method": true, "net_moment_μB_per_formula_unit": 0.0, "site_moments_μB": {"Fe": [3.39, -3.39], "O1": [0.04, -0.04], "O2": [0.04, -0.04]}, "list_of_orders": [{"order": "the ground state's order (spins opposed in all of the Fe–Fe pairs at 4.84 Å, none at 5.02 Å and all at 10.85 Å)", "energy_meV_per_magnetic_atom": -2.1}, {"order": "spins opposed in all of the Fe–Fe pairs at 4.84 Å, none at 5.02 Å and none at 10.85 Å", "energy_meV_per_magnetic_atom": -2.1}, {"order": "spins opposed in all of the Fe–Fe pairs at 4.84 Å, half at 5.02 Å and all at 10.85 Å", "energy_meV_per_magnetic_atom": -1.6}, {"order": "spins opposed in all of the Fe–Fe pairs at 4.84 Å, half at 5.02 Å and none at 10.85 Å", "energy_meV_per_magnetic_atom": -1.6}, {"order": "parallel spins", "energy_meV_per_magnetic_atom": 0}]}, "ground_state": {"method": "r²SCAN+rVV10", "program": "dft", "energy_above_hull_meV_per_atom": 163}, "notes_on_the_results": {"notes": ["By their coarse meshes of k-points, the list's energies can be several meV off.", "Spins are opposed in all of the Fe–Fe pairs at 4.84 Å and in none at 5.02 Å. The spins form (110) layers 1.3 to 3.1 Å apart, two up and two down.", "This is the lowest state found from 13 collinear starts. The list's distances and energies, per Fe, are from rougher runs with fewer k-points, on the structure relaxed from parallel spins. With the full k-points, and relaxed only where that promised a gain, this state lies 2.1 meV per Fe below parallel spins. Relaxing this order promised next to no gain, so its structure is the one to which the parallel start relaxed. The list leaves out further states, from −1.1 up."]}}